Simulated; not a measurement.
{"fragment": "Ni(CH2CHCH2)2", "formula": "NiC6H10", "covered_by": "Cl*, 6 in the cell, or 5.7 a nm²", "face": "δ-Ni₂Si(100)", "about": "Part of a network of reactions for the thermal atomic layer deposition of Ni2Si on itself. The slab was cut from the crystal at rev-vdW-DF2's lattice (a = 5.016, b = 3.715, c = 7.040 Å), and is 6.9 Å thick, with its lowest 44% of atoms held and Ni outermost. In rev-vdW-DF2 it had the lowest surface energy, by only 1 to 3%, of 57 endings of 9 low-index faces that aren't polar, each in its smallest cell, at chemical potentials midway between those of the film's equilibria with its two neighbouring solids. In rev-vdW-DF2's tests of this slab with Cl, CO and an adatom, a finer k-mesh than the energies' moved an energy of adsorption by up to 0.007 eV (0.5%), a wider cell (where the site was the same) by 0.009 eV (0.7%), and more held layers by 0.07 eV (5.0%), where the percentages are of those energies' mean size. The film is taken to be this form of the crystal, though it may grow in another, or be amorphous.", "method": "Plane-wave PAW DFT in our DFT code. rev-vdW-DF2 made the structures and vibrations, from starts that learned potentials proposed, and r²SCAN+rVV10, optB88-vdW and RPBE are single points on those structures. optB88-vdW is close kin to rev-vdW-DF2, so their agreement shows little. RPBE has no dispersion, so it binds large fragments too weakly, to the slab and to each other. A star marks what is adsorbed. Energies are electronic, with no zero-point energy unless they say so. PET-MAD ran with D3 dispersion. The slab is Ni48Si24, with its lowest 32 atoms held, in a cell of 1.05 nm² by 27.5 Å, with a dipole correction. Its k-mesh is 2×2 shifted for structures and 3×3 for energies, which are extrapolated from a Gaussian smearing of 0.2 eV. Each energy had a search for lower electronic states. rev-vdW-DF2's also tested for a magnet, and the other methods have spin only where it found one. In a bond or a structure the slab's atoms are marked (s) and the layer's (l), and z is from the slab's highest atom under the layer alone. Atoms count as bonded within 1.22 times the sum of their covalent radii plus 0.1 Å, and hollows of different stacking aren't told apart. Wavenumbers are with the slab held still, so by the reduced mass the stretch of a bond to one of its atoms is too low, by up to about half where that atom is much the lighter. The layer is held still too, so the stretch of a heavy atom's bond to one of its light atoms can be several times too low. The layer's copies are spectators, and whatever the equation names is added to them. Every structure has that same count, which stay whole on the slab but are arranged anew, and its energy is taken against the layer alone, as its own search arranged it, which needn't be the lowest way. What is added can squeeze the spectators into the rest of a small cell, which can cost more than on a wide face at this coverage. Only a metal atom that is added, bare or in a complex, may bond to spectators, and not if one of its ligands is their like. Any other bond to one counts as another species, and so as another step. Whether such a layer would form, or last at a process's temperature, isn't tested here.", "the_layer_alone_in_rev-vdW-DF2": {"copies_by_their_bonds": {"Cl to 2 Ni": 4, "Cl to 1 Ni and 1 Si": 2}}, "known_errors": ["Against 9 binding energies of H, O and small molecules on Ru, Rh and Ir, derived from measurements, the mean absolute error was 0.33 eV (29% of the mean size) in rev-vdW-DF2, 0.49 (43%) in r²SCAN+rVV10, 0.33 (29%) in optB88-vdW and 0.29 (25%) in RPBE. In rev-vdW-DF2, all of them were too strong. RPBE's error is mostly that of NH₃ and two alkanes, which it binds too weakly or not at all. In rev-vdW-DF2, 7 differences between them of over 0.2 eV (0.61 on average) were 25% off, and 100% had the right sign. So rev-vdW-DF2 missed our pass mark (0.2 eV and 25%, with differences under 50% off and 85% right in sign). Trends between faces are barely tested. No measured case had a halogen, a precursor or a large ligand, or was on Mo or a compound.", "In all 26 whole reactions that were checked against tabulated enthalpies (of metal halides, carbonyls and RuO₄), all four methods put the way from the gaseous precursor to the film too far uphill, by a mean 1.6 to 1.9 eV a molecule (47% to 57% of the mean size). Their spread doesn't show this error, and how it's shared among the steps is unknown.", "That check is of clean faces. Among spectators only two values were checked, water's binding among O on Ru and CO's barrier to burning among O on Rh (with 0.44 of a layer, against the measured 0.5), and the mean absolute error was 0.18 eV (20% of the mean size) in rev-vdW-DF2, 0.33 (37%) in r²SCAN+rVV10, 0.18 (21%) in optB88-vdW and 0.27 (30%) in RPBE. These are too few for a pass.", "A lower arrangement may exist. A fragment that is no step's reactant has seldom had such a start.", "Of 161 random states and tops on covered faces, a search twice as long from another seed found one lower by over 0.1 eV for 29 (18%), by 1.12 eV at most, and only a higher one for 25. It found one for 1 of the 2 that had none.", "In 14 random cases with no spin in the narrower cells, VASP's r²SCAN+rVV10 gave the saddles' heights over their two ends within 0.008 eV of this program's on average (1.0% of their mean size), and 0.04 eV at worst."], "search": "The learned potential PET-MAD relaxed 56 starts, and then 32 changes to the lowest. The starts brought the free molecule down onto the layer or into a hole in it, or took its poses from the clean face, so a lower form may lie behind a barrier. One more had DFT's state on the clean face, held while the spectators settled. Another learned potential relaxed the lowest again. DFT relaxed 4 of the proposed structures.", "reaction": "Ni(CH2CHCH2)2(g) → Ni(CH2CHCH2)2*", "its_energy_eV": {"covered": {"rev-vdW-DF2": -1.68, "r²SCAN+rVV10": -2.02, "optB88-vdW": -1.7, "RPBE": 0.59, "range": "2.61 eV, 174% of their mean size (0.34 eV without RPBE)", "signs": "differ, but only by RPBE's"}, "clean": {"rev-vdW-DF2": -3.05, "r²SCAN+rVV10": -3.36, "optB88-vdW": -2.93, "RPBE": -1.37}}, "rise_from_the_clean_face_eV": {"rev-vdW-DF2": 1.37, "r²SCAN+rVV10": 1.35, "optB88-vdW": 1.23, "RPBE": 1.95, "range": "0.72 eV, 49% of their mean size (0.14 eV without RPBE)", "signs": "agree"}, "entrance": "PET-MAD pressed the molecule through the layer onto the slab and lifted it off in several ways, and DFT relaxed only the highest point of the lowest one or two, with the height of its centre held and springs that keep its bonds from stretching far, which can raise it. A point whose layer then moved by over 0.8 Å is passed over, so the easiest way in may be lower. It lay 3.6 Å from the slab, and at -0.53 eV against the free molecule in rev-vdW-DF2. So no clear barrier over the gas was seen, but the potential may hide one further in. The layer moved by up to 0.3 Å in that relaxation, so a point further in may lie higher.", "in_rev-vdW-DF2": {"bonded": "Ni to 2 Ni and 1 Si; C to 2 Ni; C to 1 Ni; C to 1 Ni and 1 Si; Ni to a spectator's Cl", "bonded_on_the_clean_face": "Ni to 3 Ni and 2 Si; C to 1 Ni (×4); C to 2 Ni; H to 1 Ni", "bonds_to_the_slab_Å": {"Ni1–Si(s)": [2.4], "Ni1–Ni(s)": [2.57, 2.59], "C7–Ni(s)": [2.08, 2.3], "C13–Ni(s)": [2.08], "C15–Ni(s)": [2.1], "C15–Si(s)": [2.23]}, "own_bonds_Å": {"Ni1–C2": 2.04, "Ni1–C5": 2.12, "C2–C5": 1.39, "C5–C7": 1.46, "Ni1–C10": 2.01, "C10–C13": 1.42, "C13–C15": 1.44}, "bader_charge_e": 0.03, "bader_charges_e": {"Ni1": 0.4, "C2": -0.12, "C5": -0.07, "C7": -0.22, "C10": -0.1, "C13": -0.09, "C15": -0.32}, "work_function_eV": {"the_layer_alone": 5.86, "with_it": 4.82}, "wavenumbers_cm-1": "97 112 132 141 163 173 177 187 222 303 313 368 392 426 427 454 506 610 716 727 779 885 897 921 934 961 975 1005 1011 1024 1037 1173 1181 1220 1233 1342 1347 1395 1399 1453 1489 2761 2972 3009 3018 3045 3046 3061 3063 3097 3133", "to_the_nearest_spectators_Å": ["Ni1–Cl(l) 2.29", "H8–Cl(l) 2.51", "H3–Cl(l) 2.51"], "structure_Å": "Ni1 0.00 0.00 1.49; C2 1.50 0.16 2.86; H3 2.22 0.83 2.40; H4 1.07 0.49 3.80; C5 1.44 -1.19 2.50; H6 0.91 -1.89 3.16; C7 2.25 -1.81 1.45; H8 2.60 -2.82 1.70; H9 3.15 -1.19 1.21; C10 -1.38 -0.72 2.77; H11 -1.13 -0.16 3.67; H12 -1.24 -1.80 2.84; C13 -2.49 -0.27 2.01; H14 -2.88 0.73 2.19; C15 -3.32 -1.22 1.29; H16 -3.09 -2.27 1.50; H17 -4.39 -0.98 1.31; Si(s) 0.22 -0.41 -0.86; Ni(s) -0.28 1.78 -0.38; Ni(s) -2.07 -0.15 -0.03; Ni(s) 2.48 -0.78 -0.58; Ni(s) 0.85 -2.47 0.06; Si(s) -3.50 -1.68 -0.89; Cl(l) -0.52 2.21 1.80; Cl(l) 4.88 -3.85 1.44; Cl(l) 4.50 1.29 1.44"}, "notes": ["Ni(CH2CHCH2)2* is bound differently on the clean face (Ni to 3 Ni and 2 Si; C to 1 Ni (×4); C to 2 Ni; H to 1 Ni), so the two faces' values are of unlike states."], "run_times": ["a search for a fragment's layers with the learned potential PET-MAD (86 atoms): 2,637 s on 16 vCPUs (AMD EPYC).", "anneals by molecular dynamics, and relaxations with a learned potential, and not DFT (78 atoms): 63 s on one shared H100.", "relaxations with a learned potential, and not DFT, 2 runs (78 to 95 atoms): 1 to 4 s each on one shared H100.", "rev-vdW-DF2 relaxation of a slab in our DFT code, 9 runs (78 to 95 atoms): 54 to 585 s each on 16 vCPUs (AMD EPYC, Intel Xeon).", "rev-vdW-DF2 single point on a slab in our DFT code, with a search for lower electronic states, 6 runs (78 to 95 atoms): 28 to 707 s each on 16 vCPUs (AMD EPYC, Intel Xeon).", "a search for a fragment's poses with the learned potential PET-MAD (89 atoms): 1,311 s on 16 vCPUs (AMD EPYC).", "a search for a fragment's poses among spectators with the learned potential PET-MAD (95 atoms): 1,288 s on 16 vCPUs (Intel Xeon).", "a search for spectators' places around a held fragment with the learned potential PET-MAD (95 atoms): 190 s on 16 vCPUs (Intel Xeon).", "r²SCAN+rVV10 single point on a slab in our DFT code, with a search for lower electronic states, 3 runs (78 to 95 atoms): 139 to 1,541 s each on 16 vCPUs (AMD EPYC, Intel Xeon).", "optB88-vdW single point on a slab in our DFT code, with a search for lower electronic states, 3 runs (78 to 95 atoms): 111 to 610 s each on 16 vCPUs (Intel Xeon).", "RPBE single point on a slab in our DFT code, with a search for lower electronic states, 3 runs (78 to 95 atoms): 53 to 345 s each on 16 vCPUs (AMD EPYC, Intel Xeon).", "rev-vdW-DF2 force constants of an adsorbate by finite differences in our DFT code, 3 runs (95 atoms): 656 to 1,310 s each on 16 vCPUs (Intel Xeon).", "rev-vdW-DF2 relaxation with a molecule's height held in our DFT code, with the learned potential PET-MAD choosing the steps, 2 runs (95 atoms): 181 to 866 s each on 16 vCPUs (AMD EPYC, Intel Xeon)."]}